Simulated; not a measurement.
{"formula": "La4Rh7Ga6", "space_group": "Im-3m", "property": "optical response and colour of a metal", "method": {"name": "r²SCAN", "program": "dft", "known_error": "In our tests on 21 metals, its reflectance near 633 nm missed the measured one by 4 percentage points in the median, but by 19 to 28 in copper, TiN and AuAl₂, and in an earlier test by 38 in VN."}, "notes": ["The spectrum is that of independent particles, without local fields or spin–orbit coupling. The free electrons' damping isn't calculated, but taken as 0.1 eV. The transitions between bands are smeared by 0.1 eV, and their lifetimes, which would smooth peaks and dips, are left out.", "A reflectance is a flat surface's at normal incidence, and the colour is that of its mirror reflection in daylight. They and ε are means over polarisations. The film is free-standing and has that mean ε, and the sunlight is AM1.5G. The sphere is far smaller than the wavelength, and a value for a range is a mean over photon energy. The dip is the lowest clear local minimum from 390 to 750 nm, and its place is only rough.", "r²SCAN misplaces the f levels of La, so the transitions from or to them are unreliable.", "The lowest plasmon is taken as the first energy at which ε₁ rises through zero with an ε₂ under 2, or under 5 if that zero is sharp. The strongest peak of energy loss can lie far higher. Over 8 eV ε₁ often grazes zero, so the plasmon can be many eV wide, and another zero could have counted. Its energy hasn't been tested against measurement."], "structure": {"cell": {"a": 8.638}, "sites": [["La", "8c", 0.25, 0.25, 0.25], ["Rh", "2a", 0, 0, 0], ["Rh", "12d", 0.25, 0, 0.5], ["Ga", "12e", 0.3324, 0, 0]], "relaxed_in": "r²SCAN", "starting_structure": "a calculated one from the Alexandria database"}, "values": {"unscreened_plasma_energy_of_free_electrons_eV": 3.34, "lowest_plasmon_eV": 13.37, "interband_onset_eV": null, "reflectance_percent": {"450 nm": 52, "550 nm": 48, "633 nm": 47, "650 nm": 49}, "permittivity_at_633_nm": {"ε1": 1.7, "ε2": 15}, "dip_in_reflectance": {"wavelength_nm": 600, "reflectance_percent": 45}, "interband_ε2": {"0.5 eV": 44, "0.75 eV": 56, "1 eV": 38, "1.25 eV": 24, "1.5 eV": 24, "2 eV": 15, "3 eV": 19, "5 eV": 7.7}, "colour_CIELAB": {"L*": 75, "a*": -1, "b*": -5, "C*": 5}, "sunlight_absorbed_by_an_opaque_piece_percent": 44, "daylight_through_a_10_nm_film_percent": 25, "absorption_of_a_small_sphere_in_water_um2_per_um3": {"400 to 700 nm": 13, "700 to 1350 nm": 5.7}, "mean_interband_ε2_from_800_to_2500_nm": 38}, "ground_state": {"method": "r²SCAN", "program": "dft", "energy_above_hull_meV_per_atom": 91, "magnetic_order": "none"}, "notes_on_the_results": {"notes": ["The mean ε₁ first rises through zero at 0.49 eV, but with an ε₂ of 52 that is too damped to count as a plasmon. The lowest zero that is sharp, or has little loss, is the plasmon at 13.37 eV.", "Up to 8 eV, the mean ε₂ of the transitions between bands has local peaks of 55 at 0.7 eV, 20 at 2.6 eV and 8.0 at 5.3 eV. It is already over 1 at 0.3 eV, the lowest energy that is looked at, so no onset is given. A clear window, in which it stays under 1 just above the plasmon, is looked for only where the plasmon lies under 5 eV.", "Between 0.5 and 5 eV, a small sphere of it in water absorbs with its most prominent peak at 4.56 eV, where its cross-section for each volume is 71 μm² per μm³ and ε is −1.7 + 6.4i. The sphere's plasmon needs ε₁ near −3.5 and a small ε₂."]}, "run_times": {"this_property": ["r²SCAN single point with independent-particle optics (17 atoms, 6×6×6 k-mesh, 299 bands, k·p interpolation between the k-points): 3.2 min on 4 vCPUs (Intel Xeon)."]}}